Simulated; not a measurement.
{"formula": "K2PdTe3O12", "space_group": "R-3m", "property": "band gap", "method": {"name": "HSE06, without phonons or spin–orbit coupling, but for the values that name the coupling", "program": "dft", "known_error": "We have no test on such crystals, and in our tests on nine compounds of Pd, Pt or Ir without moments, none an oxide, fluoride or chloride, HSE06 missed the measured gap by 0.3 eV on average, either way."}, "notes": ["If this gap lies between the filled and the empty d levels of Pd, excitations within that shell can absorb light far below it.", "HSE06's band edges were sought on its k-mesh, at points where the ground state's bands lie at or near their edges, and where its own levels pointed to a narrower gap. So a place that symmetry doesn't fix is usually taken from those bands, and is only rough.", "The change that spin–orbit coupling makes to the gap is from HSE06 made self-consistent with it.", "Coordinates of k are in the reciprocal axes of the conventional cell."], "values": {"band_gap_eV": 3.04, "gap_type": "indirect", "valence_top_at": "Γ", "conduction_bottom_at": "near k = (0.38, 0, 0.96)", "least_direct_gap_eV": 3.07, "least_direct_gap_at": "zone-boundary point k = (0.5, 0, 0.5)", "band_gap_with_spin_orbit_eV": 3.0, "least_direct_gap_with_spin_orbit_eV": 3.07}, "structure": {"cell": {"a": 7.202, "c": 17.04}, "sites": [["K", "6c", 0, 0, 0.3709], ["Pd", "3a", 0, 0, 0], ["Te", "9d", 0.5, 0, 0.5], ["O", "18h", 0.1314, 0.8686, 0.1902], ["O", "18h", 0.1379, 0.8621, 0.942]], "relaxed_in": "r²SCAN", "starting_structure": "a guess, made by putting other elements into another crystal's structure, and relaxing or resizing it with learned potentials"}, "ground_state": {"method": "r²SCAN", "program": "dft", "energy_above_hull_meV_per_atom": 0, "band_gap_eV": 1.74, "band_gap_with_spin_orbit_eV": 1.7, "magnetic_order": "none"}, "run_times": {"this_property": ["HSE06 single point with band energies, 2 runs (18 atoms): 18 s (16 k-points, bands at 2 k-points) and 28 s (50 k-points, bands at 3 k-points) on 16 vCPUs (AMD EPYC).", "HSE06+SOC single point with band energies (18 atoms, 16 k-points, bands at 2 k-points): 3.6 min on 16 vCPUs (Intel Xeon).", "Together these used 70 vCPU-minutes."]}}